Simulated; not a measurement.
{"formula": "CsLiTlCl3", "space_group": "P2_1/m", "property": "spin–orbit splittings at the band edges", "method": {"name": "r²SCAN with spin–orbit coupling", "program": "dft", "known_error": "In our tests on 11 semiconductors with no atom heavier than tellurium, r²SCAN's split-off energies were typically 5% under the measured ones (in Carrier and Wei, arXiv:cond-mat/0403409), while its gaps are usually too narrow, and its spin splittings have had only one test against measurement (Sakano et al., arXiv:1205.3005)."}, "notes": ["The bands, and so the gap, were made self-consistent with spin–orbit coupling, with no atom moved.", "The crystal has an inversion, which with time reversal keeps every level twofold, so no band's spins are split.", "The ground state's gap with the coupling is from another run, whose band edges were sought in another way.", "Coordinates of k are in the reciprocal axes of the conventional cell.", "The remaining notes are on the crystal's structure and ground state.", "Without spin–orbit coupling, the gap in r²SCAN+rVV10 of a halide of Tl or Pb is typically about 10% too narrow.", "With spin–orbit coupling a gap in r²SCAN+rVV10 is usually too narrow, so it needn't be nearer the real one than the gap without."], "structure": {"cell": {"a": 9.599, "b": 4.249, "c": 10.018, "beta": 98.19}, "sites": [["Cs", "2e", 0.1976, 0.25, 0.1578], ["Li", "2e", 0.596, 0.25, 0.0898], ["Tl", "2e", 0.178, 0.25, 0.6326], ["Cl", "2e", 0.5035, 0.25, 0.8548], ["Cl", "2e", 0.8377, 0.25, 0.1219], ["Cl", "2e", 0.868, 0.25, 0.5963]], "relaxed_in": "r²SCAN+rVV10", "starting_structure": "a calculated one from the Alexandria database"}, "values": {"r²SCAN_gap_without_the_coupling_eV": 4.26, "r²SCAN_gap_with_the_coupling_eV": 4.06, "valence_top_at": "near k = (0, 0.17, 0)", "conduction_bottom_at": "zone-boundary point k = (0.5, 0, −0.5)", "valence_spin_splitting_meV": 0, "valence_spin_splitting_coefficient_α_eV_Å": 0, "conduction_spin_splitting_meV": 0, "conduction_spin_splitting_coefficient_α_eV_Å": 0}, "ground_state": {"method": "r²SCAN+rVV10", "program": "dft", "energy_above_hull_meV_per_atom": 53, "magnetic_order": "none"}, "notes_on_the_results": {"notes": ["Without the coupling, neither edge is a threefold level that lies clear of the other bands, so no split-off energy is given."]}, "run_times": {"this_property": ["r²SCAN single point, 2 runs (12 atoms): 9 s (24 k-points) and 25 s (100 k-points) on 4 vCPUs (Intel Xeon).", "r²SCAN single point with band energies (12 atoms, 24 k-points, bands at 85 k-points): 11 s on 16 vCPUs (Intel Xeon).", "r²SCAN single point with band energies (12 atoms, 24 k-points, bands at 26 k-points): 36 s on 4 vCPUs (Intel Xeon).", "r²SCAN+SOC single point with band energies (12 atoms, 24 k-points, with a search for the band edges over many further k-points): 16 s on 16 vCPUs (Intel Xeon).", "Together these used 12 vCPU-minutes."]}}